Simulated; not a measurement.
{"formula": "Ta8CN7", "space_group": "Fm-3m", "property": "barrier to an atom's migration", "of": {"atom": "N", "mechanism": "vacancy", "path": "the easiest"}, "method": {"name": "a search for hops in the learned potential PET-MAD, which gave no path to be calculated in r²SCAN", "program": "UPET 0.3.1 and ASE 3.30", "known_error": "Nonmetals' vacancies in metals weren't tested against measurements, but plain r²SCAN missed 15 measured barriers of other vacancies by 0.12 eV on average."}, "notes": ["Within one search, any second potential only recalculates the energies, with no atom moved, and its figures aren't given here.", "The values leave out spin–orbit coupling."], "values": {"barrier_eV": null}, "structure": {"cell": {"a": 8.817}, "sites": [["Ta", "8c", 0.25, 0.25, 0.25], ["Ta", "24e", 0.2426, 0, 0], ["C", "4a", 0, 0, 0], ["N", "4b", 0.5, 0.5, 0.5], ["N", "24d", 0, 0.25, 0.25]], "relaxed_in": "r²SCAN", "starting_structure": "an ordered model of a disordered alloy, made by putting other elements into a structure from the Materials Project or the Crystallography Open Database and relaxing it with the learned potential PET-OMat"}, "ground_state": {"method": "r²SCAN", "program": "dft", "energy_above_hull_meV_per_atom": 325, "magnetic_order": "none"}, "notes_on_the_results": {"notes": ["No barrier is given, since the perfect crystal is unstable in the learned potential PET-MAD: relaxed from small random shifts, its atoms end up to 0.2 Å from their sites, and its energy falls by 40 meV per atom, which is too far for the search to follow hops between those sites. That rests on structures that the potential relaxed and DFT didn't."]}, "run_times": {"this_property": ["The learned potential PET-MAD, relaxations and nudged elastic bands for a vacancy's hops, unfinished (63 atoms): 22 s on 16 vCPUs (AMD EPYC)."]}}